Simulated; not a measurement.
{"formula": "MgTa2Ir3Sb3", "space_group": "Cc", "property": "doping limits", "method": {"name": "r²SCAN supercells of the charged native defects, at one k-point, corrected for their size, and set against HSE06's band edges", "program": "VASP 6.6.1, with our DFT code for the band edges and the permittivity, and pydefect 0.10.1 for the correction", "known_error": "Where two crystals' limits differed by 0.75 eV or more, the one with the lower value had reached the higher measured carrier density in 26 of 26 p-type pairs, mostly against three oxides, and 36 of 47 n-type ones, and in wide gaps the limits can be too hopeful by 0.7 eV or more."}, "notes": ["A limit is the Fermi level at which the first of these native defects costs nothing, and says nothing of whether a dopant dissolves or is shallow."], "caution": "The crystal's structure or ground state is in some doubt; see the notes after the results.", "structure": {"cell": {"a": 7.608, "b": 13.17, "c": 7.614, "beta": 109.51}, "sites": [["Mg", "4a", 0, 0.0856, 0], ["Ta", "4a", 0.0027, 0.2517, 0.5052], ["Ta", "4a", 0.0048, 0.4168, 0.0051], ["Ir", "4a", 0.3644, 0.4065, 0.1145], ["Ir", "4a", 0.3721, 0.2402, 0.6373], ["Ir", "4a", 0.3969, 0.0833, 0.1368], ["Sb", "4a", 0.2417, 0.0774, 0.7565], ["Sb", "4a", 0.2508, 0.2468, 0.2578], ["Sb", "4a", 0.2662, 0.4198, 0.7488]], "relaxed_in": "r²SCAN", "starting_structure": "a calculated one from the Open Quantum Materials Database"}, "values": {"host_band_gap_eV": 1.52, "p_type_limit_above_valence_band_eV": 0.05, "n_type_limit_below_conduction_band_eV": 0.25, "growth_for_these_limits": "the best for each doping"}, "ground_state": {"method": "r²SCAN", "program": "our DFT code", "energy_above_hull_meV_per_atom": 0, "magnetic_order": "none"}, "notes_on_the_results": {"notes": ["The limits are from vacancies of Mg, Ta, Ir and Sb; interstitial Mg, Ta, Ir and Sb; the antisites Mg on Ta, Mg on Ir, Mg on Sb, Ta on Mg, Ta on Ir, Ta on Sb, Ir on Mg, Ir on Ta, Ir on Sb, Sb on Mg, Sb on Ta and Sb on Ir. Net charges are in brackets, with any spin. The elements' usual charges are no guide here, so each is taken with its electrons paired at growing charges of both signs, up to one that is too great for it, and beyond 4 only as far as its ions' full charges lead. One that involves only Mg keeps its usual charge, though. Unpaired electrons are tried where one of those states has a level for them. A listed state needn't be the defect's stable one anywhere in the gap, and at a high charge may include carriers that the host traps beside it. A defect that rebuilds its bonds in a way that wasn't calculated may cost less, which would make a limit too hopeful. The supercell has 54 atoms, and its images lie 9.8 Å apart. There, at one mean-value k-point, away from Γ, VASP relaxed 423 defect structures with PBEsol, and then, with r²SCAN, each defect's best at each charge that it held. A relaxation stops, often at its first step in the second functional, once it is predicted to gain under 4 meV more in the first or 8 meV in the second, and that gain is counted. One that runs out of steps may have up to 50 meV left. The size correction (after Kumagai and Oba) uses a static permittivity of 22 to 23 by axis.", "Aligned by the mean electrostatic potential, HSE06's valence-band top lies 0.27 eV below r²SCAN's, and its conduction-band bottom 0.16 eV above r²SCAN's, whose gap is 1.09 eV with the supercell's settings. These values leave out spin–orbit coupling, which narrows the ground state's gap by 0.10 eV. The chemical potentials are bounded by the crystal's competing phases, calculated in our DFT code with r²SCAN at 0 K. Any lower form of its own formula is ignored.", "p-type limit: 0.05 eV, counted from the valence-band top into the gap. With the Fermi level there, Ta on Mg (3+) costs nothing. By HSE06's edges that is too near the edge to tell whether p-type doping is hindered. This is in the growth that favours p-type doping most, with chemical potentials, counted from the elements at 0 K, of −0.63 eV for Mg, −1.25 eV for Ta, −0.59 eV for Ir and −0.34 eV for Sb, in equilibrium with solid IrSb₃ from the Materials Project, solid TaIr₃ from the Materials Project and solid Mg₃Sb₂ from the Materials Project.", "In that growth, with the Fermi level at the valence-band top, the formation energies, in the order in which the donors would pin it, are −0.16 eV for Ta on Mg (3+), 0.84 eV for Sb on Mg (3+), 0.61 eV for interstitial Mg (2+), 1.11 eV for interstitial Ir (3+), 1.16 eV for Sb on Mg (2+, spin 1/2), 1.17 eV for Ta on Mg (2+, spin 1/2), 1.76 eV for Ir on Ta (3+, spin 1/2), 2.54 eV for Ir on Mg (4+, spin 1/2), 2.57 eV for Ir on Ta (4+), 1.31 eV for Sb on Ta (2+), 2.19 eV for Ir on Mg (3+), 3.78 eV for interstitial Ta (5+), 3.03 eV for interstitial Ta (4+, spin 1/2), 1.59 eV for Ir on Ta (2+, spin 1), 1.62 eV for interstitial Ir (2+, spin 1/2), 2.52 eV for interstitial Ta (3+, spin 1), 3.39 eV for Ir on Sb (4+), 4.28 eV for Sb on Ir (5+, spin 1/2), 2.77 eV for Mg on Ir (3+), 2.95 eV for Ir on Sb (3+, spin 1/2), 4.32 eV for Sb on Ir (4+), 2.19 eV for Ta on Sb (2+), 1.15 eV for Sb on Ta (+, spin 1/2), 3.63 eV for interstitial Sb (3+), 2.76 eV for Ir on Mg (2+, spin 1/2), 2.84 eV for Ir on Sb (2+, spin 1), 2.91 eV for interstitial Ta (2+, spin 3/2), 1.54 eV for Sb on Mg (+), 4.75 eV for Sb on Ir (3+, spin 1/2), 1.59 eV for Mg on Ta (+), 3.26 eV for Mg on Ir (2+, spin 1/2), 1.64 eV for the Ir vacancy (+), 6.90 eV for Ta on Ir (4+), 3.52 eV for Mg on Sb (2+, spin 1/2), 1.81 eV for Ir on Ta (+, spin 1/2), 2.02 eV for Ta on Sb (+, spin 1/2), 6.15 eV for Ta on Ir (3+, spin 1/2), 4.52 eV for interstitial Sb (2+, spin 1/2), 2.32 eV for interstitial Ir (+), 5.43 eV for Sb on Ir (2+, spin 1), 2.73 eV for Ta on Mg (+), 2.91 eV for Ir on Sb (+, spin 1/2), 5.86 eV for Ta on Ir (2+), 3.13 eV for the Ta vacancy (+), 3.15 eV for Mg on Sb (+), 3.38 eV for Ir on Mg (+, spin 1), 3.61 eV for interstitial Ta (+), 4.04 eV for Mg on Ir (+, spin 1), 4.53 eV for the Sb vacancy (+), 5.38 eV for interstitial Sb (+), 5.57 eV for Ta on Ir (+, spin 1/2) and 6.14 eV for Sb on Ir (+, spin 1/2). Where a defect costs more at a greater charge, by these energies it never takes that charge with the Fermi level in the gap. Ta on Mg (3+) has 4 Ir at 2.61 to 2.68 Å and 6 Sb at 3.04 to 3.18 Å, where Mg had 4 Ir at 2.77 to 2.85 Å and 6 Sb at 3.00 to 3.09 Å.", "n-type limit: 0.25 eV, counted from the conduction-band bottom into the gap. With the Fermi level there, the Mg vacancy (2−) and Mg on Ta (3−) cost nothing. By HSE06's edges that is too near the edge to tell whether n-type doping is hindered. This is in the growth that favours n-type doping most, with chemical potentials, counted from the elements at 0 K, of −0.94 eV for Mg, −0.28 eV for Ta, −1.34 eV for Ir and −0.13 eV for Sb, in equilibrium with solid Ta₃Ir (structure by analogy) and solid TaSb₂ from the Materials Project. The limit depends on how stable solid Ta₃Ir really is, for which only a predicted structure was used.", "In that growth, with the Fermi level at the conduction-band bottom, the formation energies, in the order in which the acceptors would pin it, are −0.50 eV for the Mg vacancy (2−), −0.75 eV for Mg on Ta (3−), 0.26 eV for the Ta vacancy (5−), 0.23 eV for Mg on Sb (3−), 0.55 eV for the Ta vacancy (4−, spin 1/2), 0.29 eV for Mg on Ta (2−, spin 1/2), 1.13 eV for the Sb vacancy (4−, spin 1/2), 0.83 eV for Sb on Ta (2−), 1.39 eV for the Ta vacancy (3−, spin 1), 1.99 eV for Ta on Ir (4−), 2.58 eV for Ir on Sb (5−, spin 1/2), 1.61 eV for Ta on Sb (3−, spin 1/2), 1.16 eV for Mg on Sb (2−, spin 1/2), 2.44 eV for Ta on Sb (4−), 2.48 eV for Ir on Sb (4−, spin 1), 2.00 eV for the Sb vacancy (3−, spin 1), 1.34 eV for Ta on Sb (2−), 2.06 eV for Ta on Ir (3−, spin 1/2), 3.81 eV for Ir on Ta (5−, spin 1/2), 0.79 eV for the Mg vacancy (−, spin 1/2), 2.57 eV for Ir on Sb (3−, spin 1/2), 3.67 eV for Ir on Ta (4−), 2.90 eV for Ir on Mg (3−), 3.25 eV for the Ir vacancy (3−), 2.33 eV for the Ta vacancy (2−, spin 3/2), 3.67 eV for Ir on Ta (3−, spin 3/2), 2.48 eV for Ta on Ir (2−, spin 1), 1.34 eV for Sb on Ta (−, spin 1/2), 8.05 eV for Sb on Ir (6−), 1.38 eV for Ta on Sb (−, spin 1/2), 2.80 eV for the Ir vacancy (2−, spin 1/2), 2.92 eV for Ir on Sb (2−, spin 1), 7.32 eV for Sb on Ir (5−, spin 1/2), 1.47 eV for Mg on Ta (−), 3.03 eV for the Sb vacancy (2−, spin 3/2), 3.37 eV for Ir on Mg (2−, spin 1/2), 7.11 eV for Sb on Ir (4−), 3.63 eV for Ir on Ta (2−, spin 1), 5.90 eV for Mg on Ir (3−), 6.32 eV for Sb on Ir (3−, spin 1/2), 2.22 eV for the Ir vacancy (−), 2.33 eV for Mg on Sb (−), 7.90 eV for interstitial Sb (3−), 5.31 eV for Mg on Ir (2−, spin 1/2), 5.81 eV for Sb on Ir (2−), 3.04 eV for Ta on Ir (−, spin 3/2), 3.37 eV for the Ta vacancy (−, spin 1), 3.40 eV for Ir on Sb (−, spin 1/2), 3.52 eV for interstitial Ta (−), 3.63 eV for interstitial Ir (−), 3.64 eV for Ir on Ta (−, spin 1/2), 3.80 eV for the Sb vacancy (−), 3.90 eV for Ir on Mg (−, spin 1), 4.91 eV for Mg on Ir (−), 5.65 eV for Sb on Ir (−, spin 1/2) and 6.87 eV for interstitial Sb (−). Where a defect costs more at a greater charge, by these energies it never takes that charge with the Fermi level in the gap. Around the Mg vacancy (2−), its 4 nearest Ir (at first 2.77 to 2.85 Å away) move about 0.1 Å outwards, and its 6 nearest Sb (at first 3.00 to 3.09 Å away) move about 0.1 Å inwards.", "The Ta vacancy (3+), the Ta vacancy (2+), the Ir vacancy (3+), the Ir vacancy (2+), the Sb vacancy (3+), the Sb vacancy (2+), Mg on Ta (3+), Mg on Ta (2+), Mg on Sb (3+), Mg on Sb (5+), Mg on Sb (4+), Ta on Sb (4+), Ta on Sb (3+), Ir on Sb (6+), Ir on Sb (5+), Sb on Ta (4+) and Sb on Ta (3+) are left out, since each doesn't hold that charge here, and takes electrons from the valence band or from distant atoms. Interstitial Ta (3−), interstitial Ta (2−), interstitial Ir (3−), interstitial Ir (2−), interstitial Sb (2−), Ta on Mg (−), Sb on Mg (−), Sb on Ta (4−) and Sb on Ta (3−) are left out, since each doesn't hold that charge here, and gives electrons to the conduction band or to distant atoms. Whether a defect holds a charge was tested only in PBEsol or r²SCAN, so a state that is left out might be held with the Fermi level between r²SCAN's band edge and HSE06's. The p-type limit lies beyond r²SCAN's own band edge, so such a state could pin the Fermi level sooner. A hole or an electron in a wide orbital that is made of a band's own states is taken to move with that band's edge from r²SCAN to HSE06. The formation energies above include that change, which is 1.10 eV for the Ta vacancy (+), 0.55 eV for the Sb vacancy (+), 1.10 eV for interstitial Ta (5+), 0.55 eV for interstitial Ta (4+, spin 1/2), 1.10 eV for Mg on Ta (+), 1.10 eV for Mg on Sb (+), 1.37 eV for Mg on Sb (2+, spin 1/2), 0.33 eV for Ta on Mg (+), 0.16 eV for Ta on Mg (2+, spin 1/2), 1.10 eV for Ta on Ir (2+), 1.65 eV for Ta on Ir (4+), 0.55 eV for Ta on Ir (+, spin 1/2), 1.10 eV for Ta on Ir (3+, spin 1/2), 0.55 eV for Ta on Sb (2+), 0.27 eV for Ta on Sb (+, spin 1/2), 0.27 eV for Ir on Mg (4+, spin 1/2), 0.27 eV for Ir on Ta (2+, spin 1), 1.10 eV for Ir on Ta (4+), 0.55 eV for Ir on Ta (3+, spin 1/2), 0.27 eV for Ir on Ta (+, spin 1/2), 0.55 eV for Ir on Sb (4+), 0.27 eV for Ir on Sb (3+, spin 1/2), 0.55 eV for Sb on Ta (2+), 0.27 eV for Sb on Ta (+, spin 1/2), 0.27 eV for the Mg vacancy (−, spin 1/2), 0.82 eV for the Ta vacancy (−, spin 1), 0.27 eV for the Ta vacancy (3−, spin 1), 0.55 eV for the Ta vacancy (2−, spin 3/2), 0.65 eV for the Ir vacancy (3−), 0.49 eV for the Ir vacancy (2−, spin 1/2), 0.27 eV for the Sb vacancy (3−, spin 1), 0.55 eV for the Sb vacancy (2−, spin 3/2), 0.33 eV for interstitial Sb (−), 0.65 eV for interstitial Sb (3−), 0.55 eV for Mg on Ta (−), 0.27 eV for Mg on Ta (2−, spin 1/2), 0.33 eV for Mg on Ir (3−), 0.16 eV for Mg on Ir (2−, spin 1/2), 0.55 eV for Mg on Sb (−), 0.27 eV for Mg on Sb (2−, spin 1/2), 0.33 eV for Ta on Sb (4−), 0.33 eV for Sb on Ir (4−), 0.33 eV for Sb on Ir (6−), 0.16 eV for Sb on Ir (3−, spin 1/2) and 0.33 eV for Sb on Ir (5−, spin 1/2).", "The remaining notes are on the crystal's structure and ground state.", "Without spin–orbit coupling, a narrow gap in r²SCAN of a compound of Sb, Te, Hg or Tl can be too wide as well as too narrow."]}, "run_times": {"this_property": ["Our DFT code, r²SCAN single point (18 atoms, 3×3×3 k-mesh): 22 s on 4 vCPUs (Intel Xeon).", "Our DFT code, HSE06 single point with band energies (18 atoms, 36 k-points, bands at 2 k-points): 4.2 min on 16 vCPUs (Intel Xeon).", "Our DFT code, r²SCAN single point with band energies (18 atoms, 63 k-points, bands at 4 k-points): 38 s on 4 vCPUs (Intel Xeon).", "Our DFT code, r²SCAN DFPT Γ-point phonons, permittivity and Born charges with their ground state (18 atoms, 4×4×4 k-mesh, further k-points of its own for the field's response): 5.5 min on 16 vCPUs (Intel Xeon).", "pydefect, finite-size charge corrections, 566 runs: 1 to 4 s each on 4 vCPUs, summing to 22 min.", "Its runs, timed or not, include those on the perfect crystal, and any on an element, but not those behind its hull of competing phases."]}}